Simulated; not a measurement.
{"formula": "Ba3SrO4", "space_group": "Cmmm", "property": "band gap under pressure", "method": {"name": "r²SCAN, from cells of slightly less and more volume with the shape and atoms relaxed, at 0 K", "program": "dft", "known_error": "In our tests of r²SCAN on nine mostly stiff crystals without moments, the gap's dE/d ln V was on average 1.0 eV from the measured one and its dE/dP 7 meV per GPa, though a soft crystal's error per GPa can be many times that."}, "notes": ["The remaining notes are on the crystal's structure and ground state.", "The gap in r²SCAN is typically 20 to 30% too narrow, by our tests."], "values": {"gap_slope_with_pressure_meV_per_GPa": -40.4, "gap_slope_with_log_volume_eV": 3.2, "least_direct_gap_slope_with_log_volume_eV": 3.2, "hydrostatic_bulk_modulus_GPa": 79.1}, "structure": {"cell": {"a": 7.719, "b": 10.903, "c": 3.853}, "sites": [["Ba", "2a", 0, 0, 0], ["Ba", "4f", 0.25, 0.25, 0.5], ["Sr", "2b", 0.5, 0, 0], ["O", "4h", 0.2595, 0, 0.5], ["O", "4i", 0, 0.2559, 0]], "relaxed_in": "r²SCAN", "starting_structure": "a calculated one from the Alexandria database"}, "ground_state": {"method": "r²SCAN", "program": "dft", "energy_above_hull_meV_per_atom": 24, "band_gap_eV": 2.44, "magnetic_order": "none"}, "notes_on_the_results": {"notes": ["With 2% less and more volume (steps of 0.02 in ln V), and the shape and atoms relaxed, the pressure changes by +1.65 and −1.51 GPa, which is a bulk modulus of 79.1 GPa. Each 1% of volume changes a by 0.33%, b by 0.33% and c by 0.34%.", "The r²SCAN gap changes by −66 meV when squeezed and by +61 meV when stretched, so dE/d ln V is 3.20 eV and dE/dP is −40.4 meV per GPa.", "The gap stays direct, so the least direct gap has nearly the same slope."]}, "run_times": {"this_property": ["r²SCAN relaxation in a fixed cell, 6 runs (8 atoms, 240 k-points): from 5 s (1 step) to 10 s (3 steps) on 16 vCPUs (AMD EPYC), summing to 44 s.", "r²SCAN single point with band energies, 3 runs (8 atoms, 54 k-points, bands at 49 k-points): 8 to 10 s each on 4 vCPUs (AMD EPYC), summing to 27 s.", "Together these used 14 vCPU-minutes."]}}